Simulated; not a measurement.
{"formula": "LaCuF6", "space_group": "R-3m", "property": "Bader charges", "method": {"name": "r²SCAN, with Bader's analysis of the density", "program": "our DFT code", "known_error": "In our tests on over 100 crystals, our DFT code's and VASP's mean charges of an element differed by 0.01 e in the median, and by about 0.3 e at most, in perchlorates, where our DFT code's match a calculation with all the electrons."}, "notes": ["A Bader charge is not an oxidation state: in a salt it's usually smaller, and in an alloy it also counts how the atoms share the space.", "Our own script averages the atoms' charges, and gives any maximum of the density on a bond between two like atoms of a non-metal or metalloid to those atoms.", "The remaining notes are on the crystal's structure and ground state.", "r²SCAN can choose the wrong magnetic order, or give one to a crystal that really has none."], "caution": "The crystal's structure or ground state is in some doubt; see the notes after the results.", "values": {"mean_charges_e": {"La": 2.46, "Cu": 1.76, "F": -0.7}, "mean_basin_volumes_Å3": {"La": 17.3, "Cu": 6.9, "F": 11.9}}, "structure": {"cell": {"a": 7.012, "c": 6.741}, "sites": [["La", "3a", 0, 0, 0], ["Cu", "3b", 0, 0, 0.5], ["F", "18h", 0.1198, 0.8802, 0.6751]], "relaxed_in": "r²SCAN", "starting_structure": "a calculated one from the Alexandria database"}, "ground_state": {"method": "r²SCAN", "program": "our DFT code", "energy_above_hull_meV_per_atom": 33, "magnetic_order": "antiferromagnetic"}, "notes_on_the_results": {"notes": ["The remaining notes are on the crystal's structure and ground state.", "The crystal's relaxation began in space group C2/m with 8 atoms in the primitive cell, and ended within 0.03 Å of the higher symmetry of space group R-3m.", "Without a U, the gap in r²SCAN of a compound with moments on an open d shell can be several times too narrow."]}, "run_times": {"this_property": ["Our DFT code, r²SCAN single point with Bader charges (32 atoms, 108 k-points, spin-polarised): 29 s on 16 vCPUs (AMD EPYC)."]}}